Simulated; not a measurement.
{"formula": "NbS2", "space_group": "R-3m", "property": "one free layer's structure and bands, and the energy to peel it off the crystal", "method": {"name": "r²SCAN+rVV10", "program": "dft", "known_error": "In our tests its exfoliation energies lay within the wide scatter of measurements for three crystals and 35% under the one measurement for a fourth, and of gapless layers only graphene has been compared, whose work function it put 0.3 eV too low."}, "notes": ["The layer's values leave out spin–orbit coupling.", "The shortest contact between the crystal's layers is S–S.", "The layer was relaxed with about 14 Å of vacuum between its images, keeping its symmetry, and wasn't tested for distortions or unstable vibrations. Its cell is converged to about 0.3% by its stress, with any steps made between relaxations in fixed cells.", "The space group and the ground state are the bulk crystal's, as are the sizes of the errors in the later notes, though their warnings about the method hold for the layer too.", "The remaining notes are on the crystal's structure and ground state.", "A crystal with this formula and space group has been made, but this one began from another, predicted structure, and needn't have the same arrangement of atoms."], "caution": "Some of these results are doubtful; see the notes after them.", "structure": {"free_layer": {"layer_group_in_its_standard_setting": "p-3m1", "cell": {"a": 3.377, "b": 3.377, "gamma": 120.0}, "columns": ["element", "x", "y", "height_Å"], "atoms": [["Nb", 0.0, 0.0, 0.0], ["S", 0.6667, 0.3333, -1.527], ["S", 0.3333, 0.6667, 1.527]], "relaxed_in": "r²SCAN+rVV10"}, "bulk_crystal": {"cell": {"a": 3.372, "c": 19.456}, "sites": [["Nb", "3a", 0, 0, 0], ["S", "6c", 0, 0, 0.4119]], "relaxed_in": "r²SCAN+rVV10", "starting_structure": "a calculated one from the Alexandria database"}}, "values": {"exfoliation_energy_meV_per_Å2": 15.3, "exfoliation_energy_meV_per_atom": 50, "exfoliation_energy_from_a_better_stacking_meV_per_Å2": 24.2, "layer_band_gap_eV": 0.0, "layer_states_at_fermi_level_per_eV_per_atom": 0.64, "layer_work_function_eV": 5.45, "layer_magnetic_order": "none", "layer_thickness_between_outermost_nuclei_Å": 3.05, "layer_strain_when_freed_percent": 0.2, "layer_spacing_in_the_crystal_Å": 6.49, "shortest_contact_between_layers_Å": 3.43}, "ground_state": {"method": "r²SCAN+rVV10", "program": "dft", "energy_above_hull_meV_per_atom": 72, "magnetic_order": "none"}, "notes_on_the_results": {"notes": ["By an estimate from runs of rigid layers, the crystal would gain 8.9 meV/Å² by sliding its layers to another stacking.", "The remaining notes are on the crystal's structure and ground state.", "The crystal lies 72 meV per atom above another structure of this formula, one from the Materials Project in space group P6_3/mmc."]}, "run_times": {"this_property": ["r²SCAN+rVV10 single point, 11 runs (3 atoms): from 5 s (289 k-points, cell with vacuum) to 30 s (2,890 k-points) on 4 vCPUs, summing to 2.6 min.", "r²SCAN+rVV10 single point, 15 runs (3 atoms, 2,890 k-points): 10 to 23 s each on 16 vCPUs (Intel Xeon), summing to 3.6 min.", "r²SCAN+rVV10 relaxation in a fixed cell, 3 runs (3 atoms, 289 k-points, cell with vacuum): from 6 s to 7 s (both of those: 4 steps) on 4 vCPUs, summing to 20 s.", "r²SCAN+rVV10 single point with band energies (3 atoms, 256 k-points, bands at 168 k-points, cell with vacuum): 10 s on 4 vCPUs (Intel Xeon).", "Together these used 70 vCPU-minutes."]}}